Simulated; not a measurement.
{"formula": "Ce6Ru2Hg", "space_group": "C2/m", "property": "Mössbauer parameters", "of": {"nucleus": "99Ru"}, "method": {"name": "r²SCAN", "program": "dft", "known_error": "In our tests its isomer shifts missed 11 measured ones by 0.06 mm/s on average, of a range of 1.9."}, "notes": ["The parameters are for atoms at rest. Velocities are for the γ ray of 89.4 keV. The coupling is eQVzz, for the excited level's tabulated quadrupole moment Q of +231 mb (Stone, IAEA, INDC(NDS)-0833, 2021).", "The hyperfine field rests on the calculated magnetic order, leaves out its orbital and dipolar parts, which can be as large, and isn't given as a value. In our tests on two oxides, with parallel spins, it was 0.9 and 2.9 times the measured one.", "The isomer shift is against Ru metal, from the density at the nucleus by a straight line that is fitted to the measured shifts of 11 sites. Four of those are complex ions, which we calculated in salts of our own choice. We haven't compared this nucleus's calculated couplings with measured ones.", "Spin–orbit coupling is left out, which can move the gradients at and beside Ce and Hg. In our tests it moved some heavy elements' by next to nothing, and Bi's in Bi₂Se₃ by over half.", "The gradients are those of the magnetic state, whose order, uneven filling of the orbitals or slight distortion can give a site a gradient or an asymmetry that the structure's symmetry forbids.", "The remaining notes are on the crystal's structure and ground state.", "r²SCAN leaves the 4f electron of trivalent Ce at the Fermi level, which can make an insulator a metal. A partly filled 4f shell has several states in r²SCAN, and a calculation can end in one that is up to 0.1 eV per atom above the lowest.", "r²SCAN can give a metal moments that are too large, or that the real one lacks, and can choose the wrong order."], "caution": "The crystal's structure or ground state is in some doubt; see the notes after the results.", "structure": {"cell": {"a": 10.422, "b": 4.961, "c": 8.693, "beta": 96.5}, "sites": [["Ce", "4i", 0.0543, 0, 0.3667], ["Ce", "4i", 0.2994, 0, 0.8877], ["Ce", "4i", 0.3995, 0, 0.3248], ["Ru", "4i", 0.2673, 0, 0.6253], ["Hg", "2a", 0, 0, 0]], "relaxed_in": "r²SCAN", "starting_structure": "a calculated one from the Alexandria database"}, "values": {"sites": {"Ru": {"isomer_shift_mm_per_s": -0.06, "quadrupole_coupling_mm_per_s": 1.5, "Vzz_1e21_V_per_m2": 19.3, "asymmetry": 0.14, "Vzz_axis": "towards a neighbouring Ce", "contact_hyperfine_field_T": null}}}, "ground_state": {"method": "r²SCAN", "program": "dft", "energy_above_hull_meV_per_atom": 0, "magnetic_order": "antiferromagnetic", "kind_of_order_is_decided_in_this_method": false}, "notes_on_the_results": {"notes": ["At Ru the calculation gives a contact hyperfine field of size 0.3 T.", "By Löwdin's projections, Ru's d orbitals hold 7.28 electrons, and dxy + dx²−y² − (dxz + dyz)/2 − dz² is +0.17, with z along the axis of Vzz. These counts move charge from anions to cations, so they compare only between sites with like neighbours, and to about 0.03 electron. A positive imbalance makes Vzz more positive, but uneven p orbitals, which aren't counted, often outweigh it.", "The remaining notes are on the crystal's structure and ground state.", "The magnetic order is undecided, since the lowest states are too close to rank with confidence."]}, "run_times": {"this_property": ["r²SCAN single point with electric field gradients, 2 runs (18 atoms, spin-polarised): 3.5 min (200 k-points) and 9.3 min (450 k-points) on 16 vCPUs (Intel Xeon).", "r²SCAN single point (18 atoms, 240 k-points, spin-polarised): 7.4 min on 16 vCPUs (Intel Xeon).", "Together these used 5.4 vCPU-hours."]}}